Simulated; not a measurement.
{"material": "A free film of β (C2/m) Ga2O3 with (-201) faces, 10 layers of cations thick, at its crystal's own lattice, bare", "series": ["A free film of β (C2/m) Ga2O3 with (-201) faces, at its crystal's own lattice, bare. What changes is the thickness."], "method": "Plane-wave PAW DFT in VASP 6.6.1, with static nuclei and a 600 eV cutoff, on a neutral periodic film of Ga20O30 with 14 Å of vacuum and a dipole correction. It was cut from the crystal's r²SCAN+rVV10 structure (indexed on a cell of 12.246, 3.042 and 5.813 Å at 90.0°, 103.8° and 90.0°), with a face of 3.042 × 7.527 Å at 78.3°. Energies are on a 4×2 k-mesh that is shifted off Γ. Levels are on a 6×2 one with Γ, which can miss a band's edge, and so are HSE06's energies, as differences from r²SCAN+rVV10's. One-shot HSE06 is HSE06's energy and levels on r²SCAN+rVV10's orbitals, without self-consistency. There is no vibrational energy, substrate or electrode. The learned potential PET-MAD, with an electrostatic term of ours, relaxed 159 arrangements of a face on 1 cut between the layers of cations, with the inside held, and then 10 whole films. With its steps, r²SCAN+rVV10 relaxed 1 structure. No larger cell was searched, and no other phase unless the film fell into it. Every atom was free, with no symmetry. The other functionals' values are single points on that structure and on its crystal's. By our own marks, a film keeps its phase if at most a twentieth of its middle layers' bonds break, as few are new, and as vectors they lie within 0.35 Å of the crystal's on average. A bond that moves by over 1.2 Å counts as broken.", "known_errors": ["r²SCAN+rVV10's bare surface energies, as means over Wulff shapes, against 17 measured on oxides, nearly all by calorimetry on powders: 28% off on average (our mark is 25%), and 7 are too large in size; the changes between them are 79% off (mark 50%), and 37 of 49 go the right way. This missed our marks. The measurements disagree too: monoclinic ZrO2 has 3.45 J/m² by its heat of solution (Radha et al., 2009), and 1.93 by that of adsorbing water (Drazin and Castro, 2015).", "r²SCAN+rVV10's shifts of the outer atoms, against 18 from diffraction on TiO2, Al2O3, MgO and ZnO: 64% off on average (our mark is 40%), and 12 are too large in size; 16 of 18 have the right sign. This missed our marks.", "The crystals' ionisation energies in HSE06, one-shot or self-consistent, against 9 from photoemission on oxides and GaN: 7% off on average (our mark is 10%), and 3 are too large in size; the changes between them are 71% off (mark 50%), and 24 of 27 go the right way. This missed our marks.", "A search with twice the effort, from another seed, found a lower form, by over 0.02 J/m², in 0 of 40 bare films that keep their phase. The largest gain was 0.00 J/m², or 0% of their mean surface energy.", "The records give the forms so found, but a film with no such start may have missed as much.", "In PBEsol, Quantum ESPRESSO's energies for each area differ from VASP's by 1.1% on average, in 82 of our bare films.", "On average over the 11 of our bare Ga2O3 films that had both, one-shot HSE06 differs from self-consistent HSE06 by 0.3% in the energy for each area, +0.09 eV (+1.2%) in the ionisation energy and +0.02 eV (+0.5%) in the gap."], "thickness_at_the_crystal's_density_nm": 2.34, "r²SCAN+rVV10_phase": "Of the 54 bonds that its middle has as cut, it has broken 0, and it has made 0 new. As vectors they lie 0.02 Å from the crystal's. The coordination there is 4.9. So it keeps its phase.", "energies": {"about": "The film's energy over that of its crystal, for the area of its two faces, so it's their mean.", "surface_energy_J_per_m2": {"r²SCAN+rVV10": 1.296, "r²SCAN": 1.084, "PBEsol": 0.917, "LDA": 1.074, "one-shot HSE06": 0.948, "spread_as_percent_of_the_main_value": 29}, "the_compound's_usual_phase": "β (C2/m)", "the_film's_energy_over_that_phase's_crystal_meV_per_cation": {"r²SCAN+rVV10": 181.4, "r²SCAN": 151.7, "PBEsol": 128.3, "LDA": 150.3, "one-shot HSE06": 132.7}}, "r²SCAN+rVV10_stress": {"about": "The film's stress beyond its crystal's, as the mean of its two faces. It's positive where a face would shrink, and x is along the cell's first axis.", "surface_stress_N_per_m": {"xx": -2.62, "yy": -2.25, "xy": 0.0}}, "levels_eV": {"the_top's_vacuum_over_the_bottom's": {"r²SCAN+rVV10": 0.0, "r²SCAN": 0.0, "PBEsol": 0.0, "LDA": 0.0}, "about_the_edges": "Against the vacuum beside each face. The film's own edges are its last filled and first empty levels, wherever in the film they lie. The crystal's edges are those of the bulk, placed by the mean potential at the middle layers' cations, so they leave out surface states and confinement.", "the_film's_own_edges": {"r²SCAN+rVV10": {"top": {"ionisation_energy": 8.02, "electron_affinity": 5.26}, "bottom": {"ionisation_energy": 8.02, "electron_affinity": 5.26}, "gap": 2.76}, "one-shot HSE06": {"top": {"ionisation_energy": 8.88, "electron_affinity": 4.94}, "bottom": {"ionisation_energy": 8.88, "electron_affinity": 4.94}, "gap": 3.94}}, "the_crystal's_edges": {"r²SCAN+rVV10": {"top": {"ionisation_energy": 8.37, "electron_affinity": 5.43}, "bottom": {"ionisation_energy": 8.37, "electron_affinity": 5.43}, "gap": 2.94}, "one-shot HSE06": {"top": {"ionisation_energy": 9.21, "electron_affinity": 5.09}, "bottom": {"ionisation_energy": 9.22, "electron_affinity": 5.1}, "gap": 4.12}}}, "r²SCAN+rVV10_structure": {"about": "Coordinations are Hoppe's effective ones, with their weighted bond lengths. An anion's charge is Bader's, with its hydrogens'. A face's anions are those down to 1.2 Å under its outer layer of cations.", "space_group_within_0.05_A": "C2/m", "its_cut_leaves_two_like_faces": true, "the_crystal": {"coordination": 4.9, "bond_A": 1.931, "bader_charge_e": 1.96, "anions": ["4 O on 3 cations at 1.89 Å, -1.30 e", "2 O on 4 cations at 2.01 Å, -1.31 e"]}, "layers_of_cations_from_the_top": {"coordination": [4.6, 4.7, 4.9, 4.9, 4.9, 4.9, 4.9, 4.9, 4.7, 4.6], "bond_A": [1.915, 1.927, 1.931, 1.93, 1.93, 1.93, 1.93, 1.93, 1.927, 1.915], "bader_charge_e": [1.93, 1.93, 1.95, 1.95, 1.96, 1.96, 1.95, 1.95, 1.93, 1.93]}, "each_face's_anions_and_any_foreign_ones_inside": {"top": ["3 O on 3 cations at 1.89 Å, -1.26 e", "1 O on 4 cations at 2.04 Å, -1.31 e"], "bottom": ["3 O on 3 cations at 1.89 Å, -1.26 e", "1 O on 4 cations at 2.04 Å, -1.31 e"]}, "cell_A": [[3.042, 0.0, 0.0], [1.521, 7.371, 0.0], [0.0, 0.0, 36.2]], "fractional_positions": {"O": "0.6651 0.6615 0.8063; 0.3246 0.3428 0.7872; 0.9893 0.0132 0.7839; 0.1835 0.6252 0.7438; 0.8655 0.2612 0.7297; 0.5302 0.9322 0.7224; 0.4177 0.1581 0.6614; 0.7461 0.5018 0.6595; 0.0858 0.8223 0.6572; 0.6397 0.7149 0.6015; 0.9779 0.0389 0.5998; 0.3047 0.3848 0.5957; 0.1876 0.6193 0.5341; 0.5161 0.9624 0.5286; 0.8533 0.2880 0.5280; 0.4066 0.1813 0.4720; 0.7438 0.5070 0.4714; 0.0721 0.8500 0.4660; 0.9553 0.0845 0.4043; 0.2828 0.4304 0.4003; 0.6204 0.7545 0.3986; 0.1743 0.6471 0.3429; 0.5135 0.9676 0.3405; 0.8424 0.3112 0.3386; 0.7294 0.5372 0.2777; 0.3940 0.2081 0.2703; 0.0758 0.8441 0.2562; 0.2697 0.4561 0.2161; 0.9346 0.1265 0.2128; 0.5938 0.8078 0.1937", "Ga": "0.1094 0.7728 0.7913; 0.7652 0.4616 0.7681; 0.4330 0.1257 0.7597; 0.0912 0.8103 0.7085; 0.8616 0.2702 0.6792; 0.2041 0.5859 0.6301; 0.5210 0.9531 0.6284; 0.8633 0.2674 0.5795; 0.6290 0.7365 0.5500; 0.9719 0.0510 0.5004; 0.2882 0.4183 0.4996; 0.6306 0.7329 0.4500; 0.3966 0.2018 0.4205; 0.7400 0.5163 0.3716; 0.0555 0.8834 0.3699; 0.3984 0.1991 0.3209; 0.1685 0.6591 0.2915; 0.8260 0.3436 0.2404; 0.4939 0.0077 0.2319; 0.1494 0.6965 0.2087"}}, "run_times": ["a crystal's r²SCAN+rVV10 relaxation in VASP, with steps from PET-MAD (10 atoms): 616 s on 16 vCPUs (AMD EPYC).", "a search of the faces with the learned potential PET-MAD, 2 runs (50 atoms): 100 to 124 s each on 16 vCPUs (AMD EPYC, Intel Xeon).", "a film's r²SCAN+rVV10 relaxation in VASP, with steps from PET-MAD (50 atoms): 907 s on 32 vCPUs (AMD EPYC).", "a film's single points in VASP, in r²SCAN+rVV10, r²SCAN, PBEsol and the LDA, with Bader's charges by critic2 (50 atoms): 1,146 s on 32 vCPUs (Intel Xeon).", "a film's one-shot HSE06 single point in VASP, after one in r²SCAN+rVV10 (50 atoms): 1,458 s on 16 vCPUs (Intel Xeon).", "a crystal's single points in VASP, in r²SCAN+rVV10, r²SCAN, PBEsol and the LDA, with Bader's charges by critic2 (10 atoms): 376 s on 8 vCPUs (Intel Xeon).", "a crystal's one-shot HSE06 single point in VASP, after one in r²SCAN+rVV10, 2 runs (10 atoms): 211 to 464 s each on 16 vCPUs (AMD EPYC, Intel Xeon).", "a crystal's single points in VASP, in r²SCAN+rVV10, r²SCAN, PBEsol and the LDA, with Bader's charges by critic2 (10 atoms): 281 s on 16 vCPUs (Intel Xeon)."]}